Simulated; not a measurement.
{"formula": "LaYMo2C3", "space_group": "Cm", "property": "electric field gradients and quadrupole couplings", "method": {"name": "r²SCAN", "program": "dft", "known_error": "In our tests on 74 crystals, 83 quadrupole couplings of various elements lay typically 10% from the measured ones, and within 25% four times in five, though small ones can be far off."}, "notes": ["The gradients are for atoms at rest. Vzz is the tensor's principal value of largest size. A coupling is the size of eQVzz/h, for the isotope's tabulated quadrupole moment Q (Stone, IAEA, INDC(NDS)-0833, 2021). A site's number counts its element's sites in the structure's order."], "structure": {"cell": {"a": 11.358, "b": 3.471, "c": 5.864, "beta": 105.72}, "sites": [["La", "2a", 0, 0, 0], ["Y", "2a", 0.2185, 0, 0.6484], ["Mo", "2a", 0.4532, 0, 0.4419], ["Mo", "2a", 0.7606, 0, 0.2167], ["C", "2a", 0.3247, 0, 0.0931], ["C", "2a", 0.6098, 0, 0.3413], ["C", "2a", 0.8814, 0, 0.5571]], "relaxed_in": "r²SCAN", "starting_structure": "a calculated one from the Open Quantum Materials Database"}, "values": {"sites": {"La": {"Vzz_1e21_V_per_m2": -15.9, "asymmetry": 0.35, "Vzz_axis": "towards a neighbouring C", "isotope": "139La", "quadrupole_coupling_size_MHz": 79.2, "highest_NQR_line_MHz": 16.8}, "Y": {"Vzz_1e21_V_per_m2": -6.0, "asymmetry": 0.6}, "Mo1": {"Vzz_1e21_V_per_m2": -4.69, "asymmetry": 0.03, "isotope": "95Mo", "quadrupole_coupling_size_MHz": 2.5, "highest_NQR_line_MHz": 0.748}, "Mo2": {"Vzz_1e21_V_per_m2": -3.38, "asymmetry": 0.12, "isotope": "95Mo", "quadrupole_coupling_size_MHz": 1.8, "highest_NQR_line_MHz": 0.538}, "C1": {"Vzz_1e21_V_per_m2": -1.16, "asymmetry": 0.69}, "C2": {"Vzz_1e21_V_per_m2": -1.97, "asymmetry": 0.64}, "C3": {"Vzz_1e21_V_per_m2": 0.95, "asymmetry": 0.68}}}, "ground_state": {"method": "r²SCAN", "program": "dft", "energy_above_hull_meV_per_atom": 47, "magnetic_order": "none"}, "notes_on_the_results": {"notes": ["At Y, Mo1, Mo2, C1, C2 and C3, a coarser mesh of k-points may change the gradient by up to a quarter, or by 0.04 × 10²¹ V/m² where it is small."]}, "run_times": {"this_property": ["r²SCAN single point with electric field gradients, 2 runs (7 atoms): 21 s (1,760 k-points) and 28 s (3,888 k-points) on 16 vCPUs (AMD EPYC)."]}}